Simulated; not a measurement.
{"title": "GeF₂ leaving (*Ge)GeF₃, on Ge(110), with one F on each top Ge atom (after 2 F₂)", "sort": "elimination of a divalent product", "process": "chemical etching, by neutral molecules or atoms in a vacuum, with no ions, light or solvent", "equation": "(*Ge)GeF₃ → *GeF + GeF₂(g)", "notation": "A star marks an atom that is bound to the rest of the solid, a dot a dangling bond, and (g) one molecule or atom in the gas.", "surface": "Ge(110), with one F on each top Ge atom. It was made from the H-ended face, with F in place of each H. The surface had already been through (*Ge)(*GeF)₂GeF + F₂(g) → (*Ge)(*GeF)GeF₂ + *GeF₂. Then came (*Ge)(*GeF)GeF₂ + F₂(g) → (*Ge)GeF₃ + *GeF₂. Each earlier step gave the lowest such product that a search found, whatever its barrier.", "series": [{"series": "A surface atom hands back one end group and leaves with two (the atom's end groups: F₃; the atom's bonds to the solid: 1; the earlier steps: 2 × F₂; the group that moves: F)", "what_changes": "the surface and its site", "here": "Ge(110), with one F on each top Ge atom; site 1; (*Ge)GeF₃"}], "method": {"slab": "The slab was cut from the bulk crystal, with 5 atomic layers and an H-capped back. The lowest layer and its H are held. For this record DFT relaxed all but the 24 held atoms of the slab's 88 (Ge₆₀H₁₂F₁₆), in a periodic cell of 12.00 by 11.31 Å at 90° (1.36 nm²) that is 25 Å high. The cell's sides and the held atoms' places were set beforehand, with our DFT code, another plane-wave PAW code.", "dft": "Plane-wave PAW DFT in VASP 6.6.1, with a cutoff of 500 eV, a 2×2 mesh of k-points shifted from Γ by 0.5 and 0.5 of a step, Gaussian smearing of 0.01 eV and a dipole correction. Each gas is one molecule in a box, at the same cutoff. The PAW datasets are VASP's F_GW_new, Ge_GW, Ge_d and H_GW, whose projectors are applied in real space on slabs. Of an element's two, the one with the d shell as valence is for its atoms in the bonds that the search named, those that leave, those bound to N, O or F before the step, and a gas's. Structures were converged on r²SCAN+rVV10's own forces, to 0.045 eV/Å unless a doubt says otherwise, by our optimiser, in which a learned potential only chooses the next point. Each energy is then a single point from a fresh start, with its total moment held at a whole number. Where a closed shell on a slab had orbitals that polarise easily, or a narrow gap, a start with opposed moments was tried too, and a triplet if that won, if the gap was narrow or, in r²SCAN+rVV10, if one atom had filled and empty levels close together. A molecule with a small gap was tried at other total moments. Other methods began from r²SCAN+rVV10's moments, and on a slab kept an open shell's total. The lowest state is given, and that search can miss a lower one. The values in HSE06-D3(BJ), rev-vdW-DF2 and RPBE are such single points on r²SCAN+rVV10's structures, and not those methods' own minima or saddles. RPBE has no dispersion term, so can put a state that dispersion binds, as it does a large adsorbed molecule, far too high. Short launches in RPBE start each run, seed its spins, and print the charges of r²SCAN+rVV10's orbitals, which they then hold still. Their energies and forces, of which VASP can warn, aren't used. HSE06's exact exchange is on VASP's coarser grid (PRECFOCK = Fast), which by an estimate puts about 1% of such cases off by 0.02 to 0.05 eV, or over 10% of a small value.", "search": "Paths were searched with the potential PET-MAD (PET-MAD-S 1.6, learned from r²SCAN without spin), with D3(BJ) added. From 3 choices of reacting atoms it relaxed 329 poses with the bonds half made, tried to climb from 49 of them to saddles, and drove the bonds from 30 other starts, and found 3 paths, repeats included. 2 of the lowest paths were then tried in DFT. A path, or another reaction altogether, may exist. Beside those counts, a second search from 40 new starts, with another learned potential, offered DFT no further path. The lowest product was also sought by a second search, from new starts.", "zero_point_terms": "They are harmonic, from the vibrations of 9 atoms at and around the reacting bonds, with all the others held. DFT's are from central differences of 0.03 Å, which soften the turning of an X–H, so that a free H₂'s or HF's reads up to about 200i cm⁻¹. "}, "known_errors": ["Against seven measured activation energies of eliminations from silanes, halodisilanes and germanes in the gas, r²SCAN+rVV10 with zero-point terms was off by 0.18 eV on average (8%), and missed our mark on the changes between like reactions (0.28 eV off, or about 100% of their mean size). On those molecules ωB97M-V (7%) and CCSD(T) (5%) met our marks. Taking SiF₂, SiCl₂, GeCl₂ or GeBr₂ out of a whole dimer on a perfect (100) terrace needed about twice the energy that their measured desorption temperatures imply (2.1 eV or 93% more, for an assumed prefactor of 10¹⁴ per second), which missed our mark, so a real face probably loses them by another route. These checks, and any counts of repeated searches, are from calculations in our DFT code, another code. The quickest 26 of 28 steps that were searched afresh in both codes had the same sort of outcome, though in one a search found only a part of the path. Their r²SCAN+rVV10 barriers and other energies differed by a mean 0.018 eV (under 2%), and by at most 0.05 eV but for two reaction energies (0.13 and 0.28 eV), whose searches probably found different products. The other 2 weren't compared.", "In a random 44 steps with a whole barrier, a harder search from another seed moved that by a mean 0.04 eV (3%), and lowered no highest saddle by over 0.05 eV, but in two it found only a barrier 0.3 or 0.5 eV (5 or 48%) higher. Of eight with a partial or stray path, it lowered one by 1.05 eV (75% of those barriers' mean). Of 11 with no barrier, it gave a saddle in one. ", "Energies are electronic ones, extrapolated to no smearing, with no zero-point, thermal or entropy terms and no spin–orbit coupling. They hold for this slab and coverage, and the slab's size wasn't varied for this case.", "A surface that earlier steps prepared may not be in its lowest form. ", "The earlier steps leave the group in a pit, where its neighbours' new atoms can press on it, and its leaving relieves that strain. "], "reacting_bonds": {"mechanism_searched": "The reacting Ge atom hands F to the Ge atom below it, and leaves.", "where_the_product's_search_began": "directly", "bonds_to_form": ["Ge45–F87"], "bonds_to_break": ["Ge49–F87", "Ge49–Ge45"]}, "outcome": "No path for this step was found, so the barrier is unknown. The search ended thus: “What was to leave only moved into another bond.” The product is the lowest that a separate search with the potential found, relaxed by DFT.", "values": [{"quantity": "barrier", "definition": "No path was found.", "eV": null}, {"quantity": "reaction energy", "definition": "The energy of the products apart less that of the surface before the step. It's negative where the step releases energy. The surface after is the lowest of 3 relaxed forms.", "eV": {"r²SCAN+rVV10": 0.77, "HSE06-D3(BJ)": 0.57, "rev-vdW-DF2": 0.09, "RPBE": -1.12}, "agreement": "The slab's 3 methods with dispersion agree on the sign, and span 0.68 eV, or 88% of r²SCAN+rVV10's value. RPBE, without dispersion, has the opposite sign to r²SCAN+rVV10.", "zero_point_term_to_add_eV": {"r²SCAN+rVV10": -0.07}}], "states": {"about": "All of these are r²SCAN+rVV10's, unless a key names another method. An atom's number is its place in the cell, and a bonded neighbour is any atom within about 1.3 times the sum of the covalent radii, which at a saddle can be a mere contact. Energies count from the surface before the step, with any arriving gas far away. A slab's gap and edges are those of the whole thin slab at its k-points, surface states and underside included, so they aren't the material's own. Those points omit Γ, so they can overstate even the slab's gap, and serve only to compare states. Where a molecule has no bound empty level, its LUMO is a state of its box. The dipole is the whole cell's, and is positive where its positive end is on top. Bader's charges are left out where their basins were doubtful, and on a slab with covalent bonds between like atoms, where their signs can mislead. Hirshfeld's are on another scale, and are usually several times smaller. ", "in_order": [{"state": "the surface before the step", "is": "a minimum", "energy_eV": 0.0, "lengths_Å": {"Ge45–F87": 3.21, "Ge49–F87": 1.76, "Ge49–Ge45": 2.42}, "bonded_neighbours_Å": {"Ge45": "Ge49 2.42, Ge37 2.43, Ge39 2.45, Ge28 2.47", "Ge49": "F73 1.73, F85 1.73, F87 1.76, F86 2.30, Ge45 2.42", "F87": "Ge49 1.76"}, "hirshfeld_charges_e": {"Ge45": 0.01, "Ge49": 0.48, "F87": -0.19}, "gap_eV": {"r²SCAN+rVV10": 1.99, "HSE06-D3(BJ)": 2.37}, "band_edges_from_the_vacuum_eV": {"r²SCAN+rVV10": {"highest_filled": -7.7, "lowest_empty": -5.7}, "HSE06-D3(BJ)": {"highest_filled": -7.99, "lowest_empty": -5.62}}, "dipole_e_Å": -2.07}, {"state": "the surface after the step", "is": "a minimum", "lengths_Å": {"Ge45–F87": 1.8}, "bonded_neighbours_Å": {"Ge45": "F87 1.80, Ge39 2.42, Ge28 2.43, Ge37 2.48", "F87": "Ge45 1.80"}, "hirshfeld_charges_e": {"Ge45": 0.19, "F87": -0.2}, "gap_eV": {"r²SCAN+rVV10": 2.0, "HSE06-D3(BJ)": 2.38}, "band_edges_from_the_vacuum_eV": {"r²SCAN+rVV10": {"highest_filled": -7.61, "lowest_empty": -5.61}, "HSE06-D3(BJ)": {"highest_filled": -7.89, "lowest_empty": -5.51}}, "dipole_e_Å": -1.99}, {"state": "the leaving gas", "is": "a molecule of GeF₂", "bonded_neighbours_Å": {"Ge49": "F85 1.75, F73 1.75"}, "hirshfeld_charges_e": {"Ge49": 0.52}, "homo_lumo_gap_eV": {"r²SCAN+rVV10": 4.81, "HSE06-D3(BJ)": 5.7}}]}, "structures": {"about": "Positions in Å of the reacting groups and the atoms that hold them, with the vacuum along +z. The minima and saddles are r²SCAN+rVV10's. The slab is periodic in its plane, so two bonded atoms may be printed a cell apart.", "the surface before the step": "Ge28 5.99 1.43 11.30; Ge37 3.97 -1.57 13.18; Ge39 8.06 -1.51 13.24; Ge45 5.99 -0.21 13.15; Ge49 5.95 0.29 15.52; F73 4.75 0.93 16.58; F85 7.47 0.82 16.16; F86 5.62 2.43 14.73; F87 5.98 -1.35 16.15", "the surface after the step": "Ge28 5.99 1.42 11.15; Ge37 4.02 -1.32 13.35; Ge39 8.07 -1.54 13.16; Ge45 6.14 -0.07 13.06; F86 4.72 1.29 15.42; F87 6.84 1.14 14.19"}, "run_times": ["r²SCAN+rVV10 relaxation in VASP, with the learned potential PET-MAD choosing the steps (84 atoms): 1,266 s on 16 vCPUs (AMD EPYC).", "r²SCAN+rVV10 single point in VASP, after a rough start in RPBE, 10 runs (84 to 88 atoms): 346 to 794 s each on 32 vCPUs (AMD EPYC, Intel Xeon).", "search for the lowest product with the learned potential PET-MAD and D3(BJ), 3 runs (86 to 88 atoms): 151 to 323 s each on 16 vCPUs (AMD EPYC).", "r²SCAN+rVV10 relaxation in VASP, with the learned potential PET-MAD choosing the steps, 10 runs (84 to 88 atoms): 447 to 2,470 s each on 32 vCPUs (AMD EPYC, Intel Xeon).", "r²SCAN+rVV10 relaxation of a molecule in VASP, with the learned potential PET-MAD choosing the steps, 2 runs (2 to 3 atoms): 112 to 123 s each on 8 vCPUs (AMD EPYC).", "r²SCAN+rVV10 single point of a molecule in VASP, after a rough start in RPBE, 2 runs (2 to 3 atoms): 87 to 95 s each on 8 vCPUs (AMD EPYC).", "relaxations with the learned potential PET-MAD and D3(BJ) (88 atoms): 176 s on 8 vCPUs (AMD EPYC).", "search for the step's paths with the learned potential PET-MAD and D3(BJ), 2 runs (88 atoms): 6,430 to 7,466 s each on 16 vCPUs (AMD EPYC).", "starts for a second search with the learned potential PET-MAD and D3(BJ), 2 runs (88 atoms): 210 to 479 s each on 8 vCPUs (AMD EPYC, Intel Xeon).", "searches for saddles and their ends with a learned potential, and not DFT, 2 runs (88 atoms): 63 to 101 s each on one shared H100.", "single points on a second search's paths with the learned potential PET-MAD and D3(BJ) (88 atoms): 96 s on 4 vCPUs (AMD EPYC).", "r²SCAN+rVV10 search for saddles and their ends in VASP, with the learned potential PET-MAD choosing the steps, 2 runs (88 atoms): 33,575 to 76,064 s each on 32 vCPUs (AMD EPYC).", "first guesses at the step's saddles with the learned potential PET-MAD and D3(BJ) (88 atoms): 362 s on 16 vCPUs (AMD EPYC).", "relaxations with a learned potential, and not DFT (85 atoms): 26 s on one shared H100.", "checks of the proposed structures with the learned potential PET-MAD and D3(BJ) (88 atoms): 32 s on 8 vCPUs (Intel Xeon).", "rev-vdW-DF2 single point of a molecule in VASP, after a rough start in RPBE (3 atoms): 68 s on 8 vCPUs (AMD EPYC).", "RPBE single point of a molecule in VASP, after a rough start in RPBE (3 atoms): 37 s on 8 vCPUs (AMD EPYC).", "HSE06-D3(BJ) single point of a molecule in VASP, after a rough start in RPBE (3 atoms): 54 s on 8 vCPUs (AMD EPYC).", "rev-vdW-DF2 single point in VASP, after a rough start in RPBE (88 atoms): 284 s on 32 vCPUs (AMD EPYC).", "RPBE single point in VASP, after a rough start in RPBE (88 atoms): 255 s on 32 vCPUs (AMD EPYC).", "HSE06-D3(BJ) single point in VASP, after a rough start in RPBE, 2 runs (85 to 88 atoms): 3,181 to 5,799 s each on 32 vCPUs (AMD EPYC).", "rev-vdW-DF2 single point in VASP, after a rough start in RPBE (85 atoms): 324 s on 16 vCPUs (Intel Xeon).", "RPBE single point in VASP, after a rough start in RPBE (85 atoms): 265 s on 16 vCPUs (Intel Xeon).", "r²SCAN+rVV10 force constants by finite differences in VASP, 2 runs (85 to 88 atoms): 8,847 to 10,687 s each on 32 vCPUs (AMD EPYC, Intel Xeon).", "r²SCAN+rVV10 force constants by finite differences in VASP (3 atoms): 580 s on 8 vCPUs (AMD EPYC)."]}